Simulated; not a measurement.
{"formula": "AgMg2InSe4", "space_group": "I-42m", "property": "effective masses", "method": {"name": "r²SCAN+rVV10 without spin–orbit coupling or phonons, as the bare bands' conductivity masses, averaged over each edge's carriers at 300 K", "program": "The DFT code and BoltzTraP2 26.3.1", "known_error": "In our tests against HSE06 with spin–orbit coupling, r²SCAN's mean masses were 8% off for the electrons of 12 semiconductors and 13% off for the holes of nine, which were mostly too light."}, "notes": ["A carrier's mass is the harmonic mean over directions.", "The distance to the next band is the least at one k-point, among the states within 0.1 eV of the edge.", "Spin–orbit coupling on its heavy atoms can change the masses markedly.", "Spin–orbit coupling splits a degenerate valence top, and can make the holes' density-of-states mass lighter.", "The remaining notes are on the crystal's structure and ground state.", "r²SCAN+rVV10 puts Cu's and Ag's filled d levels too high, so such a compound's gap is typically 0.6 to 1.1 eV too narrow, and can close."], "structure": {"cell": {"a": 6.045, "c": 11.727}, "sites": [["Ag", "2a", 0, 0, 0], ["Mg", "4d", 0, 0.5, 0.25], ["In", "2b", 0, 0, 0.5], ["Se", "8i", 0.2457, 0.2457, 0.3709]], "relaxed_in": "r²SCAN+rVV10", "starting_structure": "a calculated one from the Alexandria database"}, "values": {"electron_mass_mₑ": 0.18, "electron_masses_by_direction_mₑ": {"in the ab plane": 0.17, "along c": 0.19}, "electron_density_of_states_mass_mₑ": 0.17, "effective_density_of_conduction_states_at_300_K_per_cm3": 1.8e+18, "conduction_bottom_at": "Γ", "distance_to_the_next_conduction_band_eV": 1.58, "hole_mass_mₑ": 1.1, "hole_masses_by_direction_mₑ": {"in the ab plane": 1.0, "along c": 1.5}, "hole_density_of_states_mass_mₑ": 2.9, "effective_density_of_valence_states_at_300_K_per_cm3": 1.3e+20, "valence_top_at": "Γ", "distance_to_the_next_valence_band_eV": 0.0}, "ground_state": {"method": "r²SCAN+rVV10", "program": "dft", "energy_above_hull_meV_per_atom": 17, "magnetic_order": "none"}, "notes_on_the_results": {"notes": ["Two bands meet at the valence top."]}, "run_times": {"this_property": ["r²SCAN+rVV10 single point with band energies (8 atoms, 75 k-points, bands at 30 k-points): 18 s on 4 vCPUs (AMD EPYC).", "r²SCAN+rVV10 single point with band energies, 5 runs (8 atoms, 75 k-points): from 12 s (bands at 168 k-points) to 19 s (bands at 320 k-points) on 16 vCPUs (AMD EPYC), summing to 82 s.", "BoltzTraP2, band interpolation and Boltzmann transport (8 atoms, 4 bands, 687 irreducible k-points): 14 s on 4 vCPUs (Intel Xeon).", "Together these used 24 vCPU-minutes."]}}